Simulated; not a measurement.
{"formula": "Ni6RhIr", "space_group": "P-6m2", "property": "optical response and colour of a metal", "method": {"name": "r²SCAN", "program": "dft", "known_error": "In our tests on 21 metals, its reflectance near 633 nm missed the measured one by 4 percentage points in the median, but by 19 to 28 in copper, TiN and AuAl₂, and in an earlier test by 38 in VN."}, "notes": ["The spectrum is that of independent particles, without local fields or spin–orbit coupling. The free electrons' damping isn't calculated, but taken as 0.1 eV. The transitions between bands are smeared by 0.1 eV, and their lifetimes, which would smooth peaks and dips, are left out.", "A reflectance is a flat surface's at normal incidence, and the colour is that of its mirror reflection in daylight. They and ε are means over polarisations. The film is free-standing and has that mean ε, and the sunlight is AM1.5G. The sphere is far smaller than the wavelength, and a value for a range is a mean over photon energy.", "These are the figures of the magnetic order that is given, and can change much with that order. The plasma energy and colour can be far off if the moments are false.", "The lowest plasmon is taken as the first energy at which ε₁ rises through zero with an ε₂ under 2, or under 5 if that zero is sharp.", "The remaining notes are on the crystal's structure and ground state.", "The magnetic orders were compared without spin–orbit coupling, which is strong on Rh and Ir, and can change which is lowest.", "r²SCAN can give a metal moments that are too large, or that the real one lacks, and can choose the wrong order."], "structure": {"cell": {"a": 5.084, "c": 4.133}, "sites": [["Ni", "3j", 0.5022, 0.4978, 0], ["Ni", "3k", 0.8303, 0.1697, 0.5], ["Rh", "1a", 0, 0, 0], ["Ir", "1d", "1/3", "2/3", 0.5]], "relaxed_in": "r²SCAN", "starting_structure": "a calculated one from the Alexandria database"}, "values": {"unscreened_plasma_energy_of_free_electrons_eV": 5.12, "least_unscreened_plasma_energy_over_polarisations_eV": 4.95, "polarisation_of_plasmon_and_onset": "none, as they are those of the mean ε", "lowest_plasmon_eV": null, "interband_onset_eV": null, "reflectance_percent": {"450 nm": 67, "550 nm": 68, "633 nm": 69, "650 nm": 70}, "permittivity_at_633_nm": {"ε1": -14, "ε2": 28}, "interband_ε2": {"0.5 eV": 93, "0.75 eV": 56, "1 eV": 49, "1.25 eV": 51, "1.5 eV": 44, "2 eV": 27, "3 eV": 14, "5 eV": 5.0}, "plasmonic_quality_−ε1/ε2_at_633_nm": 0.51, "colour_CIELAB": {"L*": 86, "a*": 0, "b*": 1, "C*": 1}, "sunlight_absorbed_by_an_opaque_piece_percent": 29, "daylight_through_a_10_nm_film_percent": 15, "width_of_hyperbolic_range_eV": 0.0, "absorption_of_a_small_sphere_in_water_um2_per_um3": {"400 to 700 nm": 11, "700 to 1350 nm": 3.0}, "mean_interband_ε2_from_800_to_2500_nm": 54}, "ground_state": {"method": "r²SCAN", "program": "dft", "energy_above_hull_meV_per_atom": 35, "magnetic_order": "ferromagnetic"}, "notes_on_the_results": {"notes": ["The free electrons' plasma energy is 5.12 eV (5.2 across c and 4.9 along c). The mean ε₁ first rises through zero at 8.52 eV, but with an ε₂ of 2.3 that is too damped to count as a plasmon. With such a loss a zero counts only if its width is under a fifth of its energy, and this one's width is 3.89 eV. The mean ε has no plasmon up to 24 eV.", "The mean ε₂ of the transitions between bands is already over 1 at 0.3 eV, the lowest energy that is looked at, so no onset is given.", "At 633 nm, depending on the polarisation, it reflects 70% across c and 67% along c, a contrast of 3 points.", "The absorption of a small sphere of it in water has no strong, clear peak between 0.5 and 5 eV, but rises to 107 μm² per μm³ by 5 eV. The sphere's plasmon needs ε₁ near −3.5 and a small ε₂."]}, "run_times": {"this_property": ["r²SCAN single point with independent-particle optics (8 atoms, 1,200 k-points, 147 bands, k·p interpolation between the k-points, spin-polarised): 7.1 min on 4 vCPUs (Intel Xeon)."]}}